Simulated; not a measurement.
{"formula": "SrCaSn", "space_group": "P-62m", "property": "relaxed structure and formation energy", "method": {"name": "r²SCAN", "program": "dft", "known_error": "On alloys and other crystals with few anions or none in our tests, it missed measured formation enthalpies by 0.05 eV per atom and volumes by 1.5% on average. Its competing phases and elements may have used any of our builds. Put on one zero, their energies agreed within 0.13 meV per atom in nine of ten, but about one magnetic run in fifty ended in another state."}, "notes": ["A learned potential took the relaxation's first steps, and DFT finished it. No distortion of lower symmetry was looked for, except any that an order of spins or orbitals brings, so the crystal may be unstable against one.", "The values with spin–orbit coupling rest on a further run, with no atom moved. All the others leave it out.", "The hull is built from a list of measured and predicted phases of these elements, in the same method. Most of those were relaxed by a learned potential and then loosely by DFT, which in a few left the potential's cell as it was.", "A label such as Sn1 counts that element's sites, in the structure's order.", "The formation energy is relative to fcc Sr (ferromagnetic in r²SCAN, unlike the real metal; the moments lower that metal by about 8 meV per Sr atom), fcc Ca and grey Sn."], "caution": "Some of these results are doubtful; see the notes after them.", "structure": {"cell": {"a": 8.489, "c": 5.063}, "sites": [["Sr", "3f", 0.4211, 0, 0], ["Ca", "3g", 0.7461, 0, 0.5], ["Sn", "1a", 0, 0, 0], ["Sn", "2d", "1/3", "2/3", 0.5]], "relaxed_in": "r²SCAN", "before_relaxation": {"source": "a calculated one from the Open Quantum Materials Database", "space_group": "P-62m", "cell": {"a": 8.468, "c": 5.05}, "sites": [["Sr", "3f", 0.4234, 0, 0], ["Ca", "3g", 0.7481, 0, 0.5], ["Sn", "1a", 0, 0, 0], ["Sn", "2d", "1/3", "2/3", 0.5]]}}, "values": {"formation_energy_eV_per_atom": -0.777, "energy_above_hull_meV_per_atom": 31, "cohesive_energy_eV_per_atom": 3.16, "band_gap_eV": 0.16, "gap_is_direct": true, "least_direct_gap_eV": 0.16, "density_g_per_cm3": 3.88, "volume_Å3_per_atom": 35.11, "magnetic_order": "none", "formation_energy_with_spin_orbit_eV_per_atom": -0.778, "band_gap_with_spin_orbit_eV": 0.13, "least_direct_gap_with_spin_orbit_eV": 0.13, "dimensions_of_bonding": 3, "is_polar": false, "nearest_neighbours_Å": {"Ca–Sn": 3.22, "Sr–Sn": 3.57}, "neighbours": {"Sr": "5 Sn (1 at 3.57 and 4 at 3.59 Å), 6 Ca (2 at 3.74 and 4 at 4.02 Å) and 4 Sr at 4.40 Å", "Ca": "4 Sn (2 at 3.22 and 2 at 3.32 Å), 2 Ca at 3.73 Å and 6 Sr (2 at 3.74 and 4 at 4.02 Å)", "Sn1": "6 Ca at 3.32 Å and 3 Sr at 3.57 Å", "Sn2": "3 Ca at 3.22 Å and 6 Sr at 3.59 Å"}, "lowest_mixture_of_other_formulas": [{"formula": "SrCa3Sn2", "space_group": "Pmc2_1", "share_of_atoms": 0.667, "formation_energy_eV_per_atom": -0.781, "structure_is_from": "Alexandria"}, {"formula": "Sr2Sn", "space_group": "Pnma", "share_of_atoms": 0.333, "formation_energy_eV_per_atom": -0.753, "structure_is_from": "the Materials Project"}], "energy_above_that_mixture_meV_per_atom": -5}, "measured": ["Measured on SrCaSn (Pnma): volume 35.12 Å³/atom (diffraction)."], "notes_on_the_results": {"notes": ["With a gap as narrow as this crystal's, r²SCAN can put the wrong valley lowest, as it does in Ge.", "The crystal lies 31 meV per atom above another structure of this formula, a measured one (COD 1528699) in space group Pnma. That structure has a formation energy of −0.808 eV per atom and 35.0 Å³ per atom, and is listed with 12 atoms in its primitive cell. On its own mesh of k-points, that structure's gap is 0.6 eV in r²SCAN (a full calculation, which looks between those k-points, may find it up to 1 eV narrower, or closed).", "No moments survive from a start with parallel spins.", "The band gap is direct, at Γ.", "Spin–orbit coupling changes the gap by at most a third, and on average narrows the direct gaps by under a third of the least one, so the bands are taken not to be inverted by it.", "In r²SCAN, a gap as narrow as this crystal's is often half the real one, or less."]}, "run_times": {"relaxation_and_ground_state": ["The learned potential PET-MAD, first guess at the structure, which DFT may not use (9 atoms): 17 s on 4 vCPUs (AMD EPYC).", "r²SCAN single point, 4 runs (9 atoms, 45 k-points): from 10 s (light settings) to 27 s (spin-polarised) on 4 vCPUs (Intel Xeon), summing to 68 s.", "r²SCAN relaxation (9 atoms, 96 k-points, 5 steps): 37 s on 4 vCPUs (Intel Xeon).", "r²SCAN relaxation (9 atoms, 200 k-points, 3 steps): 5 s on 16 vCPUs (AMD EPYC).", "r²SCAN single point with band energies, 2 runs (9 atoms, 96 k-points): 18 s (bands at 3 k-points) and 56 s (bands at 72 k-points) on 4 vCPUs (Intel Xeon).", "r²SCAN+SOC single point with band energies, 2 runs (9 atoms, 45 k-points): 6 s (bands at 8 k-points) and 14 s (with a search for the band edges over many further k-points) on 16 vCPUs.", "Together these used 20 vCPU-minutes."]}}